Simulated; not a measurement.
{"formula": "La5MgIn6", "space_group": "Immm", "property": "orbital make-up of the electronic states", "method": {"name": "r²SCAN, with Löwdin's projections of the states", "program": "our DFT code", "known_error": "In our tests on 61 crystals, our DFT code and VASP agreed within 0.05 eV on a centre and 1 point on a share nine times in ten, but another choice of orbitals often changes a share by 10 to 60% of itself, and typically moves a centre by 0.1 eV, or by 0.3 for an early metal's d and 0.7 for a metal's p."}, "notes": ["Our DFT code projects the states on free atoms' orbitals, made orthogonal by Löwdin's method, and our own script averages over energy, so counts and shares are approximate.", "A shell's centre is the mean energy of the middle 80% of its filled states, over all its element's atoms, and its marks are the means around their 10% and 90% points. Its count includes its share of the bonds, so a formally empty shell has one too.", "Energies are from the Fermi level, and states are counted down to −12 eV, or −17 for La 5d, In 5s and In 5p. A shell may have gaps between its marks, so its centre is a mean and needn't be a level. Weight in a distant band can pull a mark far out, and the centre too.", "Densities of states are of both spins, and are converged to about 5%, except beside narrow peaks and in dips. Those at the Fermi level are averaged over about 0.1 eV, so beside a steep edge they take in its tail.", "The rest of the states lies in shells that aren't named, such as most elements' outer s, or in no orbital, as between the atoms. Most metals' empty p shells aren't projected on, so their neighbours' counts and shares take in part of that weight.", "The d shell of La is wide enough to take in part of the neighbours' states, so its weight in the filled states and at the Fermi level can be too high.", "The f shell of La is empty in the free atom, so its count is mixed in from other states, and its weight in the filled states and at the Fermi level depends much on the projection.", "These states are calculated without spin–orbit coupling, which would split In 5p."], "values": {"filled_shells": {"La 5d": {"electrons_per_atom": 2.2, "centre_eV": -1.81, "lower_mark_eV": -5.4, "upper_mark_eV": -0.2}, "La 4f": {"electrons_per_atom": 0.1, "centre_eV": -1.0, "lower_mark_eV": -3.3, "upper_mark_eV": -0.2}, "In 5s": {"electrons_per_atom": 1.2, "centre_eV": -5.4, "lower_mark_eV": -6.7, "upper_mark_eV": -3.0}, "In 5p": {"electrons_per_atom": 2.1, "centre_eV": -1.74, "lower_mark_eV": -4.6, "upper_mark_eV": -0.4}}, "states_at_the_fermi_level_per_eV_per_atom": 0.58, "mean_states_per_eV_per_atom_in_ranges_from_the_fermi_level": {"−1.5 to 0 eV": 0.69, "−0.3 to 0 eV": 0.77, "0 to 0.3 eV": 0.59, "0 to 1.5 eV": 1.02}, "shares_at_the_fermi_level_percent": {"La 5d": 58, "In 5p": 27, "La 4f": 7, "In 5s": 3, "the rest": 5}, "states_at_the_fermi_level_per_eV_per_atom_of_its_element": {"La 5d": 0.81, "La 4f": 0.095, "In 5s": 0.038, "In 5p": 0.32}}, "structure": {"cell": {"a": 5.525, "b": 7.752, "c": 16.517}, "sites": [["La", "2a", 0, 0, 0], ["La", "4i", 0, 0, 0.3215], ["La", "4j", 0.5, 0, 0.1624], ["Mg", "2d", 0.5, 0, 0.5], ["In", "4h", 0, 0.2158, 0.5], ["In", "8l", 0, 0.2724, 0.1544]], "relaxed_in": "r²SCAN", "starting_structure": "a calculated one from the Alexandria database"}, "ground_state": {"method": "r²SCAN", "program": "our DFT code", "energy_above_hull_meV_per_atom": 74, "magnetic_order": "none"}, "notes_on_the_results": {"notes": ["Within 1.5 eV of the Fermi level the density of states, per eV and atom and averaged over about 0.1 eV, is highest (1.81) at the upper end of that range. Within 1.5 eV of the Fermi level it is lowest (0.47) at −0.65 eV."]}, "run_times": {"this_property": ["Our DFT code, r²SCAN single point with density of states (12 atoms, 7×7×7 k-mesh, 13×13×13 k-mesh for the density of states): 1.7 min on 16 vCPUs (Intel Xeon)."]}}